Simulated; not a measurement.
{"formula": "Sc8CoNi2", "space_group": "C2/m", "property": "surface energy and work function", "of": {"face": "(1 0 0)", "terminations": ["Sc, with Sc at 0.95 Å and Co at 1.43 Å beneath it as cut", "Sc, with Ni at 0.18 Å, Sc at 0.40 Å and Sc at 1.98 Å beneath it as cut"]}, "method": {"name": "r²SCAN on a slab", "program": "dft", "known_error": "In our r²SCAN tests on four faces of Fe and Ni, work functions were 0.25 to 1.0 eV too low, and Fe's mean surface energy matched measurement; other magnets' are untested."}, "notes": ["The slab was started in the crystal's magnetic order, and no other was tried at the face.", "The surface stress is rough: in our test on one face of a metal, it went from 0.8 to 1.9 N/m with the mesh and the thickness.", "The moments are sizes, for each element's outermost atoms, however deep those lie. Each is within a sphere whose radius is about 0.4 of its atom's shortest bond, so a change in that bond at the face changes the value by that alone.", "The cut breaks 31.1 Sc–Sc (3.07 to 3.48 Å), 10.4 Sc–Ni (2.60 to 2.88 Å) and 3.5 Sc–Co (2.71 Å) bonds per nm², for the two new faces together.", "The slab's two sides differ, so its energy and stress are their means, and any pair of numbers is in the order of the terminations.", "The slab is bare and stoichiometric. A learned potential (PET-OMat) chose its cut and starting positions, from which r²SCAN relaxed it, with its middle held. A reconstruction may have been missed, and no other thickness was tried.", "The remaining notes are on the crystal's structure and ground state.", "r²SCAN puts the magnetic metals Cr, Fe and Co too low in energy beside many of their compounds, so one that has been made can seem unstable, most of all where that element is among its competing phases.", "r²SCAN can give a metal moments that are too large, or that the real one lacks, and can choose the wrong order."], "caution": "The crystal's structure or ground state is in some doubt; see the notes after the results.", "values": {"mean_surface_energy_J_per_m2": 1.41, "work_function_eV": [2.65, 2.99], "mean_tensile_surface_stress_averaged_over_directions_N_per_m": 2.0, "outer_atoms_move_out_from_slab_middle_A": [{"Sc": 0.02}, {"Sc": 0.04}], "moment_within_spheres_of_topmost_atoms_μB": [{"Co": 0.7}, {"Co": 1.11}], "their_moment_within_spheres_in_the_crystal_μB": [{"Co": 1.08}, {"Co": 1.08}]}, "structure": {"cell": {"a": 15.629, "b": 4.671, "c": 6.19, "beta": 108.97}, "sites": [["Sc", "4i", 0.0968, 0, 0.4467], ["Sc", "4i", 0.1696, 0, 0.9714], ["Sc", "4i", 0.3036, 0, 0.6923], ["Sc", "4i", 0.4676, 0, 0.2068], ["Co", "2a", 0, 0, 0], ["Ni", "4i", 0.318, 0, 0.304]], "relaxed_in": "r²SCAN", "starting_structure": "a calculated one from the Alexandria database", "slab": {"atoms": 22, "thickness_A": 14.8, "surface_cell": {"a": 4.67, "b": 6.19, "gamma": 90.0}}}, "ground_state": {"method": "r²SCAN", "program": "dft", "energy_above_hull_meV_per_atom": 3, "magnetic_order": "ferrimagnetic", "kind_of_order_is_decided_in_this_method": false}, "notes_on_the_results": {"notes": ["Another cut of this face gives 1.44 J/m².", "The remaining notes are on the crystal's structure and ground state.", "The magnetic order is undecided, since the lowest states are too close to rank with confidence."]}, "run_times": {"this_property": ["The learned potential PET-OMat, first guess at the structure, which DFT may not use (11 atoms): 12 s on 4 vCPUs (AMD EPYC).", "The learned potential PET-OMat, screening and relaxations of candidate slabs, 4 runs (at most 96 atoms): from 44 s (1 face) to 5.7 min (15 faces) on 16 vCPUs, summing to 8.0 min.", "r²SCAN relaxation in a fixed cell, 5 runs (spin-polarised, cell with vacuum): from 5.5 min (22 atoms, 48 k-points, 5 steps) to 32 min (44 atoms, 24 k-points, 11 steps) on 16 vCPUs (Intel Xeon), summing to 62 min.", "r²SCAN single point, 8 runs (spin-polarised): from 3.6 min (22 atoms, 576 k-points) to 34 min (44 atoms, 48 k-points, cell with vacuum) on 16 vCPUs, summing to 89 min.", "r²SCAN single point (11 atoms, 1,008 k-points, spin-polarised): 12 s on one H100 GPU.", "r²SCAN single point (11 atoms, 972 k-points, spin-polarised): 4.7 min on 4 vCPUs (AMD EPYC 9R45).", "Together these used 43 vCPU-hours and 12 s of an H100.", "These runs were for 5 cuts of its faces together."]}}